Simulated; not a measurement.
{"formula": "Cs3Na2PuBr9", "space_group": "P-3m1", "property": "magnetic ground state among collinear orders", "method": {"name": "r²SCAN+rVV10", "program": "dft", "known_error": "On compounds of Ce, Yb and the actinides in our tests, it told rightly whether a magnet has a net moment or is an antiferromagnet in 29 of 41, and gave moments to 30 of 43 that have no magnetic order."}, "notes": ["The moments are spins alone, and a site's is that within a sphere whose radius is about 0.4 of its atom's shortest bond.", "A label such as Br2 counts that element's sites, in the structure's order.", "The values with spin–orbit coupling rest on a further run, with no atom moved and the spins started along c. All the others leave it out. A small change in an actinide's spin doesn't show that the coupling matters little.", "A partly filled 5f shell has several states in r²SCAN, and a calculation can end in one that is up to 0.1 eV per atom above the lowest, with another gap and another ranking of the magnetic orders.", "The moments on plutonium are the spins alone, without the orbital moment, which opposes the spin and is usually as large or larger. The real moments on plutonium, and their order, may be quite different, or they may vanish.", "r²SCAN puts the filled 5f levels of plutonium too high and the empty ones too low, so the real gap may be much wider than r²SCAN's, as it was by 1.5 to 2 eV in our tests of three dioxides.", "The ground state's two gaps alone don't show whether spin–orbit coupling has inverted the bands."], "caution": "Some of these results are doubtful; see the notes after them.", "structure": {"cell": {"a": 7.929, "c": 9.895}, "sites": [["Cs", "1a", 0, 0, 0], ["Cs", "2d", "1/3", "2/3", 0.2844], ["Na", "2d", "1/3", "2/3", 0.8484], ["Pu", "1b", 0, 0, 0.5], ["Br", "3e", 0.5, 0, 0], ["Br", "6i", 0.1628, 0.8372, 0.6617]], "relaxed_in": "r²SCAN+rVV10", "starting_structure": "a calculated one from the Alexandria database"}, "values": {"magnetic_order": "antiferromagnetic", "kind_of_order_is_decided_in_this_method": false, "net_moment_μB_per_formula_unit": 0.0, "site_moments_μB": {"Pu": [4.03, -4.03], "Br2": [0.03, -0.03]}, "with_spin_orbit": {"sizes_of_spin_moments_μB": {"Pu": 3.82}}, "without_it_on_the_same_k_points": {"sizes_of_spin_moments_μB": {"Pu": 4.03}}, "list_of_orders": [{"order": "the ground state's order (spins opposed in 2/3 of the Pu–Pu pairs at 7.93 Å and all at 9.90 Å)", "energy_meV_per_magnetic_atom": -0.4}, {"order": "spins opposed in 2/3 of the Pu–Pu pairs at 7.93 Å and none at 9.90 Å", "energy_meV_per_magnetic_atom": -0.3}, {"order": "parallel spins", "energy_meV_per_magnetic_atom": 0}, {"order": "spins opposed in none of the Pu–Pu pairs at 7.93 Å and all at 9.90 Å", "energy_meV_per_magnetic_atom": 0.2}]}, "ground_state": {"method": "r²SCAN+rVV10", "program": "dft", "energy_above_hull_meV_per_atom": 46}, "notes_on_the_results": {"notes": ["By their coarse meshes of k-points, the list's energies can be several meV off.", "The magnetic order is undecided, since the lowest states are too close to rank with confidence. One of them has a net moment of 4.0 μB per formula unit, and the values are for another. Spins are opposed in 2/3 of the Pu–Pu pairs at 7.93 Å and in all at 9.90 Å. The spins form alternating (011) layers, 5.6 Å apart. With its spins parallel, the net moment is 4.00 μB per formula unit, which counts the spin outside the spheres too. The spins lie 7.9 Å or more apart and hardly couple, so they would be paramagnetic at all but the lowest temperatures.", "This is the lowest state found from four collinear starts. The list's distances and energies, per Pu, are from rougher runs with fewer k-points, on the structure relaxed from parallel spins. With the full k-points, and relaxed only where that promised a gain, this state lies 0.4 meV per Pu below parallel spins. Relaxing this order promised next to no gain, so its structure is the one to which the parallel start relaxed."]}}